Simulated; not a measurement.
{"formula": "HfCo4In", "space_group": "F-43m", "property": "magnetocrystalline anisotropy and orbital moments", "method": {"name": "r²SCAN with spin–orbit coupling, by second variation with a local stand-in for r²SCAN's exchange–correlation kernel in the spins' response", "program": "dft", "known_error": "We haven't tested its orbital moments against measurements."}, "notes": ["Orbital moments are means over a site's atoms, within atomic spheres, in second variation, and positive where parallel to the atom's spin.", "The finest k-mesh has 512 points, with 57 empty bands and a smearing of 0.1 eV.", "The remaining notes are on the crystal's structure and ground state.", "r²SCAN puts the magnetic metals Cr, Fe and Co too low in energy beside many of their compounds, so one that has been made can seem unstable, most of all where that element is among its competing phases.", "r²SCAN can give a metal moments that are too large, or that the real one lacks, and can choose the wrong order."], "structure": {"cell": {"a": 6.916}, "sites": [["Hf", "4a", 0, 0, 0], ["Co", "16e", 0.6262, 0.6262, 0.6262], ["In", "4c", 0.25, 0.25, 0.25]], "relaxed_in": "r²SCAN", "starting_structure": "a calculated one from the Alexandria database"}, "values": {"anisotropy_constant_MJ_per_m3": null, "spin_magnetisation_T": 0.89, "orbital_moments_μB": {"spins along a": {"Hf": -0.024, "Co": 0.094, "In": -0.002}}}, "ground_state": {"method": "r²SCAN", "program": "dft", "energy_above_hull_meV_per_atom": 39, "magnetic_order": "ferromagnetic"}, "notes_on_the_results": {"notes": ["Spin–orbit coupling is added to the collinear state by second variation. In r²SCAN the spin moments within atomic spheres are Hf −0.31, Co 1.81 μB.", "The crystal and its order are cubic, so to second order in the coupling no direction is favoured. The fourth-order constant that is left isn't calculated. In a metal it is usually some hundredths of a MJ/m³, but can be much more where an atom has a large orbital moment."]}, "run_times": {"this_property": ["r²SCAN single point with force-theorem magnetic anisotropy (6 atoms, 8×8×8 k-mesh, spin-polarised): 55 s on 4 vCPUs (AMD EPYC)."]}}